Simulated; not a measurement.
{"formula": "Ba2SnTeS5", "space_group": "Cmc2_1", "property": "Mössbauer parameters", "of": {"nucleus": "119Sn"}, "method": {"name": "r²SCAN+rVV10", "program": "dft", "known_error": "In our tests its isomer shifts missed 27 measured ones by 0.12 mm/s on average, and its splittings were typically a quarter off, and too large for tin(II)."}, "notes": ["The parameters are for atoms at rest. Velocities are for the γ ray of 23.87 keV. The splitting has the sign of eQVzz, for the excited level's tabulated quadrupole moment Q of −132 mb (Stone, IAEA, INDC(NDS)-0833, 2021).", "The isomer shift is against CaSnO₃ or SnO₂, from the density at the nucleus by a straight line that is fitted to the measured shifts of 27 sites. How well it ranks similar crystals hasn't been tested.", "Spin–orbit coupling is left out, which can move the gradients at and beside Sn and Te. In our tests it moved some heavy elements' by next to nothing, and Bi's in Bi₂Se₃ by over half.", "Where the asymmetry is near 1, the signs and Vzz's axis say little."], "values": {"sites": {"Sn": {"isomer_shift_mm_per_s": 2.03, "quadrupole_splitting_mm_per_s": 0.72, "Vzz_1e21_V_per_m2": -7.85, "asymmetry": 0.83, "Vzz_axis": "at 46° to its shortest bond (to S)"}}}, "structure": {"cell": {"a": 4.601, "b": 17.375, "c": 12.555}, "sites": [["Ba", "4a", 0, 0.1064, 0], ["Ba", "4a", 0, 0.1376, 0.3642], ["Sn", "4a", 0, 0.4448, 0.2589], ["Te", "4a", 0, 0.2159, 0.6433], ["S", "4a", 0, 0.029, 0.6823], ["S", "4a", 0, 0.2893, 0.0509], ["S", "4a", 0, 0.3208, 0.3507], ["S", "4a", 0, 0.3524, 0.6783], ["S", "4a", 0, 0.481, 0.9249]], "relaxed_in": "r²SCAN+rVV10", "starting_structure": "a calculated one from the Alexandria database"}, "ground_state": {"method": "r²SCAN+rVV10", "program": "dft", "energy_above_hull_meV_per_atom": 90, "magnetic_order": "none"}, "notes_on_the_results": {"notes": ["By Löwdin's projections, Sn's valence shell holds 1.36 s and 1.98 p electrons, of which the p orbital along the axis of Vzz holds 0.71 electrons, and the two across it 0.64 each on average. These counts move charge from anions to cations, so they compare only between sites with like neighbours, and to about 0.03 electron. In our tests an imbalance of under 0.2 electron followed the gradient poorly. In a few test crystals an s electron was worth about +3.6 mm/s of shift, and a p electron −0.4."]}, "run_times": {"this_property": ["r²SCAN+rVV10 single point with electric field gradients, 2 runs (18 atoms): 31 s (432 k-points) and 31 s (180 k-points) on 16 vCPUs (AMD EPYC).", "r²SCAN+rVV10 single point (18 atoms, 180 k-points): 47 s on 16 vCPUs (AMD EPYC).", "Together these used 29 vCPU-minutes."]}}